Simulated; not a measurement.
{"film": "amorphous In₂O₃", "defect": "one added H", "series": "Added H atoms in amorphous In₂O₃, from site to site", "method": "Plane-wave PAW DFT in our DFT code, at the one k-point (¼, ¼, ¼) and at the film's own fixed lattice. r²SCAN found the structures, with the middle of a smooth cutoff at 330 eV in the searches and then at 540 eV. HSE06, DD-PBE0 and HISS are single points at those structures, at 510 eV. DD-PBE0 has 1/ε∞ = 0.243 of exact exchange, by the film's calculated ε∞, and HISS is a double range-separated hybrid. An even number of electrons was relaxed without spin, and then tested for a lower magnetic state in r²SCAN, but in the hybrids only at saddles with a narrow gap. \"HSE06, relaxed\" is no single point, but has each structure converged again in HSE06. At each charge DFT relaxed starting structures about the site, and for a full shell that stayed there a learned potential proposed more. The lowest form at the site was taken, which needn't be the lowest in the cell. Where hops were searched, it then settled, step by step, into any lower minimum that it reaches with its electrons kept, either over less than 0.2 eV or, if that minimum is no hop away, by a way no higher than its lowest hop. Values are for the settled form unless they say otherwise. H was searched throughout one sphere, of radius 3.5 Å about an O, so its forms lie at different places. At +1 it's a hydroxyl. At −1 it was searched as H⁻ on metal, and separately as a hydroxyl beside two electrons that metals trap within 4.2 Å of the H, and a level takes the lower of those in each method unless it says otherwise. That second search mostly began by drawing two metals together as the O between them made way. It had no learned potential, hops or settling, so how fast its form arises is unknown, and charge 0 wasn't started from it. A formation energy has the Fermi level at the conduction edge, counts O from ½O₂ and H from ½H₂ at rest, and has Kumagai and Oba's correction for a charge's images. A level (q/q′) is the Fermi level at which those charges tie. Levels are counted from the same method's conduction edge in the perfect cell, with its atoms at rest, so a negative one is in the gap and a positive one in the band. That edge is at Γ, from a 2×2×2 mesh. Electrons that spread over more than a quarter of the atoms are the band's, and give no value. Atoms' shares and charges, lengths and harmonic wavenumbers are r²SCAN's. A free energy adds the ideal gas and three modes for each atom that comes or goes, and no other change in the film's vibrations or edges. To see whether the glass itself had relaxed, each full shell's form was undone, with any missing O put back in the best of up to 25 holes. A form one hop away wasn't, and may include such a gain. It's the end of one of the lowest few hops, and others may end lower. In, Ga and Zn count as bonded to O within 2.65, 2.35 and 2.5 Å, and to H within 2.45, 2.2 and 2.25. A bond to O is broken or made if it passes that by 0.15 Å on both sides. Coordinates are in Å from the O, the vacant site, the H or the middle of two H.", "film's_making": "The film is modelled by 7 cubic, periodic and stoichiometric cells of 180 atoms, with no surface and no hydrogen of their own. A learned potential cooled each from a melt, at 30 K/ps from 1,900 to 700 K, at no pressure. Most compositions were cooled more slowly, but those like this one then tend to crystallise. 5 more of this film's cells were dropped for beginning to crystallise. r²SCAN relaxed the cells to zero pressure, though a cube keeps a shear stress of about 1 GPa, and aged them: it put a vacancy (neutral, and +2) or a proton at each O, or a hydride beside each metal atom, relaxed, undid that and relaxed again, and kept any form that was over 0.04 eV lower with no O–O or metal–metal bond. A wider search can still find lower ones. A sputtered or ALD film isn't made so, and its structure may differ.", "known_errors": "At 34 sites r²SCAN's search was repeated with twice the effort and another seed. Of their 60 forms, 49 kept their energy within 0.05 eV. Seven came out lower, by up to 0.4 eV (about 30% of r²SCAN's gap), and four higher, by up to 0.75. Forms in five compositions were relaxed again in cells eight times as large, in r²SCAN at the lower cutoff and with no new search. Some bare vacancies then gave their electrons to the band, and fell by 0.4 to 1.5 eV (30% of r²SCAN's gap or more), so the small cell can hold forms that a film wouldn't. They were all three neutral ones whose filled level lay within 0.3 eV of the conduction edge, three of 13 from there to 0.7, and seven of nine at +1 within 0.6, but none of 13 deeper forms. With electrons kept at the defect, 39 levels moved by 0.05 eV (root mean square; 4% of that gap), and 81 formation energies by 0.06, but 20 others, in which more than five atoms move over 0.5 Å, by 0.18 (15%). At the same structures, 16 r²SCAN levels differed in VASP by 0.04 eV, and 40 formation energies by 0.07 (root mean squares; 3 and 5% of the gap). From each method's conduction edge, 29 levels lay on average 0.57 eV higher in r²SCAN than in the RPA with G₀W₀'s edge, and 0.40 higher in HSE06 (19 and 14% of G₀W₀'s gap). DD-PBE0's and HISS's differed from the RPA's by 2 and 5% of it (root mean squares), though their gaps are 17% wider. Those tests were made before the hydroxyl was searched at −1. With about twice the starts its energy stayed within 0.05 eV at 17 of 24 sites, fell at six, by up to 0.3 eV (about 25% of r²SCAN's gap), and rose at one, by 0.4. A site then also starts from the whole cell's other minima, which lowered about one in eight, by a median of 0.3 eV and up to 1.2. Others may be missed by as much. In cells eight times as large, 20 forms with two electrons trapped beside one H were relaxed again too. Five of the nine whose filled level lay over r²SCAN's conduction edge or within 0.3 eV of it gave them to the band, but none of 11 deeper ones. With their electrons kept, their levels moved by 0.05 eV (root mean square; 3% of r²SCAN's gap). With the hydroxyl, 13 r²SCAN levels differed in VASP by 0.02 eV (2% of the gap), and 11 lay on average 0.57 eV over the RPA's, HSE06's 0.36 over, DD-PBE0's 0.04 under and HISS's 0.06 over (19, 12, 1 and 2% of G₀W₀'s gap). The correction for images puts its whole charge at the H, which by a model of two point charges lowers its level by about 0.02 eV.", "lab_check": "We found no measured thermodynamic level or formation energy of this defect in an amorphous film, so those and their trends with composition are unchecked. r²SCAN and HSE06 make H a shallow donor in crystalline ZnO, In₂O₃ and β-Ga₂O₃, as H or muonium is observed to be, while DD-PBE0 and HISS put its (+1/−1) level 0.3 eV under β-Ga₂O₃'s conduction edge. In dense amorphous InGaZnO₄ each method makes the lowest H⁺ stabler than the lowest H⁻ up to the conduction edge, in all eight cells, and in HSE06 no neutral atom was stable at any of 58 sites, as measured carriers and muons imply. A hydroxyl beside two trapped electrons, which was searched after that check, is stabler than the cell's lowest H⁺ at the edge in one of them in DD-PBE0 and HISS, and in none in r²SCAN or HSE06. With no bar set, H⁻'s filled level there (at the 50 or so sites where it stood out from the valence band) was on average 27% shallower in HSE06 than a measured state that grows with H but may be OH's, and 3 to 6% deeper in HISS and DD-PBE0. Five of hydrogen's harmonic wavenumbers in crystalline ZnO and In₂O₃ were 5.3% from measured ones in r²SCAN (root mean square, with the stretches' anharmonicity taken out), which just misses our bar of 5%. HSE06's gap of amorphous InGaZnO₄ is 21% under measured ones, and DD-PBE0's and HISS's are 8 to 9% over.", "cell": {"atoms": "In72 O108", "side_Å": 13.46, "film's_density_g/cm³": 6.77}, "site": "cell 3, site 165, an O that was chosen at random, apart from its cell's others", "cell's_gap_eV": {"r²SCAN": 0.95, "HSE06": 1.92, "DD-PBE0": 2.54, "HISS": 2.86, "HSE06, relaxed": 2.01}, "calculated_static_permittivity_in_the_correction": 15.9, "charges": [{"charge": "+1", "starting_structures": "52, of which 12 went to another place or bonding", "hydrogen_is": "a hydroxyl", "hydrogen": [{"nearest_O_Å": 0.989, "next_O_Å": 1.84, "between_those_O_Å": 2.83, "nearest_O's_metals": "In at 2.14 Å (5 O), In at 2.25 Å (6 O)", "Bader_charge_e": 0.61}], "from_the_chosen_site_Å": 1.13, "film's_change": {"furthest_move": "In by 0.93 Å", "move_over_0.5_Å": "2 In and 3 O", "bonds_broken": "4 In–O", "bonds_made": "4 In–O"}, "atoms_within_3.5_Å_xyz": "H 0.00 0.00 0.00; O 0.68 0.65 -0.30; O -1.18 -1.20 0.75; In 1.91 1.40 1.28; O -2.02 1.69 0.56; In -0.37 2.62 -0.56; In -1.68 0.21 2.26; O 0.26 1.28 2.70; In 0.08 -2.69 1.44; In 1.69 -1.41 -2.49; In -3.09 1.03 -1.21; O -0.11 -2.49 -2.42", "H's_wavenumbers_cm⁻¹": [3260, 1044, 947], "formation_energy_eV": {"r²SCAN": -1.92, "HSE06": -1.83, "DD-PBE0": -1.55, "HISS": -1.54, "HSE06, relaxed": -1.78}, "of_which_the_images'_correction_in_r²SCAN_eV": 0.04, "to_add_for_a_free_energy_eV": {"for its H, against 0.05 bar of H₂": {"100 °C": 0.44}}}, {"charge": "0", "searched_without": "any start from the hydroxyl beside trapped electrons, which with one electron may be a form too, and the lowest", "starting_structures": "2, of which 2 gave electrons to the conduction band", "no_form": "r²SCAN found none here, and the hybrids weren't tried."}, {"charge": "−1", "searched_as": "H⁻ on metal", "starting_structures": "45, of which 16 gave electrons to the conduction band and 4 went to another place or bonding", "hydrogen_is": "H on metal", "hydrogen": [{"nearest_O_Å": 2.474, "its_metals": "In at 2.00 Å (5 O), In at 2.03 Å (4 O)", "Bader_charge_e": -0.46}], "from_the_chosen_site_Å": 2.17, "film's_change": {"furthest_move": "O by 0.76 Å", "move_over_0.5_Å": "2 O", "bonds_broken": "1 In–O", "bonds_made": "2 In–O"}, "atoms_within_3.5_Å_xyz": "H 0.00 0.00 0.00; In -1.08 -1.60 0.49; In 0.49 1.97 0.13; O 1.90 0.73 1.40; O -0.58 1.75 -1.68; O 1.31 -1.43 -1.71; In 2.40 -0.97 0.08; O 0.93 -2.23 1.14; O -2.68 -0.40 -0.10; In 0.05 0.08 -2.82; O -1.60 -0.29 2.43; O -0.96 2.21 1.70; In -0.07 0.96 3.24; In -2.98 1.15 1.25", "H's_wavenumbers_cm⁻¹": [1154, 829, 679], "highest_filled_Kohn–Sham_level_with_over_8%_on_H,_where_near_or_over_the_valence_edge_eV": {"r²SCAN": -0.72, "HSE06": -1.46, "DD-PBE0": -2.08, "HISS": -2.21, "HSE06, relaxed": -1.51}, "formation_energy_eV": {"r²SCAN": 1.71, "HSE06": 1.67, "DD-PBE0": 1.39, "HISS": 1.39, "HSE06, relaxed": 1.63}, "of_which_the_images'_correction_in_r²SCAN_eV": 0.08, "to_add_for_a_free_energy_eV": {"for its H, against 0.05 bar of H₂": {"100 °C": 0.28}}}, {"charge": "−1", "searched_as": "a hydroxyl beside two trapped electrons", "starting_structures": "90, of which 62 gave electrons to the conduction band, 8 trapped their charge elsewhere in the film and 4 went to another place or bonding", "hydrogen_is": "a hydroxyl", "hydrogen": [{"nearest_O_Å": 0.989, "next_O_Å": 1.69, "between_those_O_Å": 2.52, "nearest_O's_metals": "In at 2.20 Å (6 O), In at 2.21 Å (5 O), In at 2.36 Å (5 O)", "Bader_charge_e": 0.58}], "trapped_electrons": {"of_the_highest_filled_level": "In with 4 O has 24% (and gains 0.73 e), In with 5 O has 10% (and gains 0.27 e)", "closest_of_those_metals": "In–In at 2.85 Å, against 3.27 in the perfect film"}, "from_the_chosen_site_Å": 1.49, "film's_change": {"furthest_move": "O by 1.60 Å", "move_over_0.5_Å": "3 O", "bonds_broken": "2 In–O", "bonds_made": "2 In–O"}, "atoms_within_3.5_Å_xyz": "H 0.00 0.00 0.00; O 0.48 -0.85 -0.17; O -0.29 1.47 -0.78; In 0.15 -0.12 -2.23; In 0.86 2.07 0.93; In -0.85 -2.05 1.11; O -2.36 -0.71 0.55; O 2.06 0.47 2.00; In 2.64 -1.35 0.63; O -0.70 1.91 2.39; O -1.27 -0.64 3.04; O 1.20 -2.58 1.80; O 2.00 0.66 -2.66; In -2.69 0.82 1.90; O -1.04 -1.74 -2.74", "H's_wavenumbers_cm⁻¹": [3232, 1080, 888], "trapped_electrons'_Kohn–Sham_level_eV": {"r²SCAN": 0.01, "HSE06": -0.45, "DD-PBE0": -1.04, "HISS": -0.91, "HSE06, relaxed": -0.55}, "formation_energy_eV": {"r²SCAN": 1.07, "HSE06": 1.0, "DD-PBE0": 0.72, "HISS": 0.85, "HSE06, relaxed": 0.96}, "of_which_the_images'_correction_in_r²SCAN_eV": 0.05, "to_add_for_a_free_energy_eV": {"for its H, against 0.05 bar of H₂": {"100 °C": 0.44}}, "relaxed_at_+1,_in_r²SCAN_at_the_lower_cutoff": {"over_the_form_given_at_+1_eV": 0.0, "film's_furthest_atom_from_its_first_place_Å": 0.93}}], "level_(+1/−1)_from_the_conduction_edge_eV": {"r²SCAN": 1.49, "HSE06": 1.41, "DD-PBE0": 1.14, "HISS": 1.2, "HSE06, relaxed": 1.37}, "that_level_with_each_form_at_−1_eV": {"searched as H⁻ on metal": {"r²SCAN": 1.81, "HSE06": 1.75, "DD-PBE0": 1.47, "HISS": 1.47, "HSE06, relaxed": 1.7}, "searched as a hydroxyl beside two trapped electrons": {"r²SCAN": 1.49, "HSE06": 1.41, "DD-PBE0": 1.14, "HISS": 1.2, "HSE06, relaxed": 1.37}}, "stable_charge_at_the_conduction_edge,_before_any_hop": {"r²SCAN": "+1", "HSE06": "+1", "DD-PBE0": "+1", "HISS": "+1", "HSE06, relaxed": "+1"}, "those_methods_agree_on_it": true, "notes": ["At charge +1, the film doesn't go back once the defect is undone, but in r²SCAN stays 0.17 eV over where it began.", "In the second form at −1, in r²SCAN, the highest filled level lies over the conduction edge or within 0.3 eV of it, so in a larger cell the band may take its electrons.", "In the second form at −1, a start whose charge was trapped further off, and so doesn't count as this defect's, lay 0.8 eV lower in the search."], "note_on_the_runs": "A run of rough relaxations has up to four, with the time of all and the steps of the longest.", "run_times": ["rough r²SCAN relaxations of a search, in our DFT code, 33 runs (180 to 181 atoms): 61 to 750 s each on 8 vCPUs (AMD EPYC, Intel Xeon).", "relaxations with a learned potential, and not DFT, 2 runs (181 atoms): 8 s each on one shared H100.", "r²SCAN relaxation and single point, in our DFT code, 4 runs (180 to 181 atoms): 197 to 341 s each on 8 vCPUs (AMD EPYC).", "single points in HSE06, DD-PBE0, HISS, with the search for lower states, in our DFT code, 3 runs (180 to 181 atoms): 38 to 48 s each on one H200.", "HSE06 relaxation and single point, in our DFT code, 3 runs (180 to 181 atoms): 21 to 25 s each on one H200.", "r²SCAN force constants by finite differences, in our DFT code, 3 runs (181 atoms): 199 to 806 s each on 8 vCPUs (AMD EPYC, Intel Xeon).", "the molecule H₂ in each method, in our DFT code (2 atoms): 69 s on one H200.", "rough r²SCAN relaxations of a search, in our DFT code, 25 runs (180 to 181 atoms): 213 to 2,071 s each on 4 vCPUs (AMD EPYC, Intel Xeon).", "single points in HSE06, DD-PBE0, HISS, with the search for lower states, in our DFT code (181 atoms): 51 s on one H100.", "HSE06 relaxation and single point, in our DFT code (181 atoms): 24 s on one H100.", "r²SCAN relaxation and single point, in our DFT code (180 atoms): 14 s on one H200.", "single points in r²SCAN, HSE06, DD-PBE0, HISS, with the search for lower states, in our DFT code (180 atoms): 130 s on one H200.", "single points in HSE06, with the search for lower states, in our DFT code (180 atoms): 45 s on one H200."]}